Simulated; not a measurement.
{"formula": "PbCuF4", "space_group": "I4/mcm", "property": "magnetic ordering temperature, exchange couplings and magnons", "method": {"name": "r²SCAN+U (U = 3 eV on Cu) fit to collinear orders' energies, with a classical Monte Carlo", "program": "The DFT code and UppASD 6.0.2", "known_error": "Our tests had too few crystals with such spins to give its error."}, "notes": ["These values belong to the calculated collinear order, which may well not be the real one, and another order would have others.", "The couplings are from the energies of collinear orders, with the relaxed crystal held. 14 runs were made, in cells of up to 24 atoms. The k-meshes have 30 to 75 points.", "The Curie–Weiss temperature is much rougher than an ordering temperature, and can have the wrong sign where couplings compete.", "With the same couplings, quantum spins S would have mean-field and Curie–Weiss temperatures (S + 1)/S times as large as these classical ones.", "With a U the couplings and magnons may still be too strong. Classical spins order too low, which can hide that in the temperature.", "The values leave out spin–orbit coupling.", "The remaining notes are on the crystal's structure and ground state.", "In our tests on five chlorides and bromides, the gap in r²SCAN with a U was up to 1.5 eV too narrow. We have tested no fluoride, whose gap may be several eV too narrow.", "r²SCAN+U can choose the wrong magnetic order, or give one to a crystal that really has none.", "Where Cu is beyond divalent, the gap and the moments can be false: r²SCAN with a U gave both to LaCuO₃, whose films are paramagnetic metals (Wang et al., arXiv:2504.07369, 2025)."], "caution": "Some of these results are doubtful; see the notes after them.", "values": {"neel_temperature_K": null}, "structure": {"cell": {"a": 5.71, "c": 10.816}, "sites": [["Pb", "4a", 0, 0, 0.25], ["Cu", "4d", 0, 0.5, 0], ["F", "16l", 0.1692, 0.6692, 0.1215]], "relaxed_in": "r²SCAN+U (U = 3 eV on Cu)", "starting_structure": "a calculated one, made by putting other elements into a structure from the Materials Project or the Crystallography Open Database and relaxing it with the learned potential PET-OMat"}, "ground_state": {"method": "r²SCAN+U", "program": "dft", "energy_above_hull_meV_per_atom": 7, "magnetic_order": "antiferromagnetic"}, "notes_on_the_results": {"notes": ["Without a U, this fit gave KCuF₃ five times its measured temperature, so with spins on Cu none of the figures below is given as a value.", "They are fitted to E = −Σ J e·e over pairs of unit vectors, so a positive J favours parallel spins. There are 7 couplings, out to 8.1 Å, which take in those of longer bonds. The fit has no separate term for one bond within that reach, at 8.08 Å, so its coupling is either missing or taken in by others. The fit misses the energies by 0.00 meV per spin, where those energies span 0.96 meV per spin. The spins are Cu 1.0 μB, by the orders' net moments.", "The chief couplings in meV, each with the first atom's number of such neighbours and how their spins lie: Cu–Cu +0.03 (4 at 4.04 Å, parallel), +0.01 (2 at 5.41 Å, opposed), −0.11 (4 at 5.71 Å, parallel), −0.19 (4 at 6.75 Å, opposed), −0.02 (4 at 6.75 Å, opposed), −0.01 (8 at 7.86 Å, opposed), −0.01 (2 at 8.08 Å, parallel).", "All of one atom's couplings add up to: Cu +0.59 meV. In such a sum each counts as positive where it favours this order. In the model, parallel spins lie 0.93 meV per spin above this order, with the structure held.", "Cooled in UppASD, the model ends in a spiral or canted state, 0.26 meV per spin below this order. That gain is 46.5% of the cooled state's energy. In that state the Cu–Cu pairs at 5.71 Å that are parallel in this order have a mean cosine of −1.00, and the Cu–Cu pairs at 6.75 Å that are opposed in this order have a mean cosine of 0.00.", "In a classical Monte Carlo (UppASD) the cooled state orders at 3.2 K, against 4.3 K in mean field. That state isn't the collinear order that was calculated. The Curie–Weiss temperature is −4.9 K for these classical spins.", "The remaining notes are on the crystal's structure and ground state.", "Learned potentials relaxed some other structures of this formula and put them higher, and DFT didn't calculate them, so one may still be lower."]}, "run_times": {"this_property": ["r²SCAN+U single point, 13 runs (spin-polarised): from 12 s (12 atoms, 75 k-points) to 62 s (24 atoms, 32 k-points) on 4 vCPUs (Intel Xeon), summing to 7.9 min.", "r²SCAN+U single point (24 atoms, 30 k-points, spin-polarised): 30 s on 16 vCPUs (Intel Xeon).", "UppASD, classical Heisenberg Monte Carlo temperature scan with the model's ground state (4 spins and 56 couplings per cell, supercells of some thousands of spins): 22 s on 16 vCPUs (Intel Xeon).", "Together these used 46 vCPU-minutes."]}}